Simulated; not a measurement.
{"formula": "InAs", "space_group": "F-43m", "property": "a dopant's or impurity's charge states, levels and formation energy", "of": {"defect": "interstitial Si"}, "series": ["Guests between the atoms in InAs (F-43m)", "Si between the atoms in different crystals"], "results": {"r²SCAN+rVV10": {"method": {"name": "r²SCAN+rVV10 supercell at one k-point, searched from several starting structures in PBEsol, corrected for its size, and set against HSE06's band edges, with the energies of the states that are stable or nearly so from a larger supercell of 128 atoms at four k-points", "program": "VASP 6.6.1 for the supercells and the alignment of the band edges, and our DFT code for the host's permittivities, gap in HSE06 and competing phases, with our own scripts for the search, the relaxations and the size correction", "known_error": "As it's run here, against 10 measured levels of interstitials (all in Si or Ge), this method was 0.08 eV off on average, or 7% of the gap (18% at worst), where guessing mid-gap is 27% off. Any that it didn't find in the gap (2) count as at its edge. That passed our mark. For impurities of all sorts it missed our pass mark in Ge, since it lacked over a fifth of the levels and it often mistook the change from one guest to another: 29 levels were 24% of the gap off on average, and mostly too high. The tests of the method as it's run here weren't blind: the calculation, and our rules for which values count, were refined after results on those cases had been seen, though nothing was fitted to them. Formation energies were checked only for 8 interstitial 3d metals in Si, and were 0.43 eV (16%) from measured ones on average, and mostly too low.", "formation_energies": "They are VASP's, all lowered by 0.06 eV, which is our DFT code's difference from it on single points at a charge of +2, each with its own elements. That is because VASP's PAW files here are lighter."}, "values": {"host_band_gap_in_HSE06_eV": 0.43, "stable_charges": [2, 1, 0], "transition_levels": [{"charges": "+2/+1", "rests_on": "a hydrogen-like model with r²SCAN's band mass", "above_valence_band_eV": 0.41, "below_conduction_band_eV": 0.01, "kind": "shallow donor"}, {"charges": "+1/0", "rests_on": "a hydrogen-like model with r²SCAN's band mass", "above_valence_band_eV": 0.42, "below_conduction_band_eV": 0.0, "kind": "shallow donor"}], "formation_energy_with_fermi_level_at_valence_band_top_eV": {"+3": 2.37, "+2": 1.82, "+1": 2.23, "0": 2.66}, "formation_energy_with_fermi_level_in_mid_gap_eV": 2.24, "growth_for_these_energies": {"favours_the_defect": "most", "chemical_potentials_from_elements_at_0_K_eV": {"Si": 0.0}, "in_equilibrium_with": ["elemental Si"]}}, "bader_charges": {"method": "Bader's partition of r²SCAN+rVV10's density in our DFT code, on VASP's structures and spins, in units of e. They are usually much smaller than formal charges.", "by_the_cell's_charge": {"+2": {"guest": 0.49, "nearest_neighbours": [{"element": "As", "count": 4, "mean_charge": -0.83, "in_the_perfect_crystal": -0.84}]}}}, "second_code": {"method": "Our DFT code repeated the stable states in r²SCAN+rVV10 as single points on VASP's structures and spins, with its own PAW files and its own energies of the elements. It then searched each for a lower electronic state, with the spin free and the atoms held. The structures, the band edges, any change in a larger supercell and any hydrogen-like estimate are taken from the first calculation, so those aren't checked.", "formation_energy_from_the_elements_in_mid_gap": {"VASP_eV": 2.3, "dft_eV": 2.24, "difference_as_percent": -2.5}, "search_by_charge": {"+2": "It found no state more than 0.05 eV lower."}}}, "HSE06": {"method": {"name": "HSE06 supercell at one k-point, with the atoms relaxed from where r²SCAN+rVV10 left them after a search in PBEsol, and corrected for its size, with r²SCAN+rVV10's changes of energy in a larger supercell of 128 atoms at four k-points", "program": "Our DFT code, after the semilocal runs in VASP 6.6.1, with our own scripts for the search, the relaxations and the size correction", "known_error": "As it's run here, against 9 measured levels of interstitials (all in Si or Ge), this method was 0.13 eV off on average, or 12% of the gap (28% at worst), where guessing mid-gap is 26% off. Any that it didn't find in the gap (2) count as at its edge. That missed our pass mark, since it lacked over a fifth of the levels. It gave no value for 1 more. For impurities of all sorts it missed our pass mark in Ge, since it lacked over a fifth of the levels and it often mistook the change from one guest to another: 30 levels were 24% of the gap off on average, and mostly too high. The tests of the method as it's run here weren't blind: the calculation, and our rules for which values count, were refined after results on those cases had been seen, though nothing was fitted to them."}, "values": {"host_band_gap_eV": 0.43, "stable_charges": [2, 1, 0], "transition_levels": [{"charges": "+2/+1", "rests_on": "a hydrogen-like model with r²SCAN's band mass", "above_valence_band_eV": 0.42, "below_conduction_band_eV": 0.01, "kind": "shallow donor"}, {"charges": "+1/0", "rests_on": "a hydrogen-like model with r²SCAN's band mass", "above_valence_band_eV": 0.43, "below_conduction_band_eV": 0.0, "kind": "shallow donor"}]}}, "DD-RSH-CAM": {"method": {"name": "DD-RSH-CAM supercell at one k-point, with the atoms relaxed from where r²SCAN+rVV10 left them after a search in PBEsol, and corrected for its size, with r²SCAN+rVV10's changes of energy in a larger supercell of 128 atoms at four k-points", "program": "Our DFT code, after the semilocal runs in VASP 6.6.1, with our own scripts for the search, the relaxations and the size correction", "known_error": "As it's run here, against 9 measured levels of interstitials (all in Si or Ge), this method was 0.23 eV off on average, or 20% of the gap (54% at worst), and mostly too high, where guessing mid-gap is 26% off. Any that it didn't find in the gap (2) count as at its edge. That missed our pass mark, since it lacked over a fifth of the levels. It gave no value for 1 more. For impurities of all sorts it missed our pass mark in Ge, since it lacked over a fifth of the levels and it often mistook the change from one guest to another: 30 levels were 23% of the gap off on average, and mostly too high. The tests of the method as it's run here weren't blind: the calculation, and our rules for which values count, were refined after results on those cases had been seen, though nothing was fitted to them."}, "values": {"host_band_gap_eV": 0.53, "stable_charges": [2, 1, 0], "transition_levels": [{"charges": "+2/+1", "rests_on": "a hydrogen-like model with r²SCAN's band mass", "above_valence_band_eV": 0.52, "below_conduction_band_eV": 0.01, "kind": "shallow donor"}, {"charges": "+1/0", "rests_on": "a hydrogen-like model with r²SCAN's band mass", "above_valence_band_eV": 0.53, "below_conduction_band_eV": 0.0, "kind": "shallow donor"}]}}}, "agreement": "The functionals r²SCAN+rVV10, HSE06 and DD-RSH-CAM agree that this defect can turn positive (a donor level), and that it is stable at a charge of +2, +1 and 0. A level counts here however deep it is, and needn't dope the crystal. Of the levels that can be compared, (+2/+1) differs most: r²SCAN+rVV10, HSE06 and DD-RSH-CAM make it shallow by the same hydrogen-like model, and differ by 3% of the gap. These results aren't independent: the hybrids start from r²SCAN+rVV10's structures and spins, or from each other's, and try no other charge, and r²SCAN+rVV10 takes HSE06's band edges.", "formation_energy_from_the_elements_in_mid_gap": {"about": "The guest comes from its element at 0 K, and any atom that it replaces returns to its own, so no compound limits their chemical potentials. The Fermi level is in the middle of HSE06's gap, and each method has its own lowest charge there. The elements have r²SCAN's structures and magnetic orders in each method, but for weak moments and moves worth under 0.05 eV, and any change that r²SCAN found in a larger supercell is added in each. Unless it's noted otherwise, the r²SCAN and rev-vdW-DF2 values are VASP's, shifted by our DFT code's difference from it on single points in r²SCAN. The HSE06 value comes from the same code and supercells as its levels, with no dispersion forces. The rev-vdW-DF2 value comes from single points in VASP on r²SCAN's structures and spins, at each charge within 0.5 eV of the lowest in r²SCAN. HSE06's and rev-vdW-DF2's formation energies haven't been checked against measurements.", "r²SCAN+rVV10": {"program": "VASP, shifted towards our DFT code", "charge": 2, "energy_eV": 2.24}, "HSE06": {"program": "our DFT code", "charge": 2, "energy_eV": 2.24, "by_charge_with_fermi_level_at_valence_band_top_eV": {"+2": 1.82}}, "rev-vdW-DF2": {"program": "VASP, shifted towards our DFT code", "charge": 2, "energy_eV": 1.89}, "agreement": {"on_the_sign": "they agree", "spread_eV": 0.35, "spread_as_percent_of_the_mean_size": 16}}, "explaining_quantities": {"about": "These are for the first supercell, and the charges that came out stable, except those whose energy is only an estimate. Each functional relaxes from the last one's structure, and stops once it's predicted to gain under 8 meV more (16 in r²SCAN, after its first step), so distances may be a few hundredths of an Å off its own minimum, or still the last one's. One k-point can split bonds that should be equal, by as much as 6% for a soft centre in a narrow gap, and so a splitting of that size doesn't show a real distortion. A guest's move off its site may be false too. Orbitals are Kohn–Sham ones at the supercell's one k-point, which misses the band edges, and count from that functional's own valence-band top with no correction for the cell's charge, so they aren't transition levels. The nearest atoms needn't all be bonded.", "host_band_edges_on_r²SCAN+rVV10's_structure_with_the_mean_potentials_aligned": {"r²SCAN+rVV10": {"valence_band_top_eV": 0.0, "conduction_band_bottom_eV": 0.13}, "HSE06": {"valence_band_top_eV": -0.16, "conduction_band_bottom_eV": 0.26}}, "host_static_permittivity_in_HSE06_principal_values": [14.7, 14.7, 14.7], "r²SCAN+rVV10": {"moments_and_shares": "within VASP's atomic spheres", "by_charge": {"+2": {"no_atom_moved_in_this_functional": true, "nearest_atoms_Å": {"As": [2.54, 2.54, 2.58, 2.61], "In": [3.15]}, "largest_move_of_a_host_atom_Å": 0.15, "the_cell's_moment_μB": 0, "highest_filled_orbital": {"eV": -0.19, "percent_on_the_guest": 0}, "lowest_empty_orbital": {"eV": 1.15, "percent_on_the_guest": 17}}}}, "HSE06": {"moments_and_shares": "Hirshfeld's and Voronoi's, in our DFT code", "by_charge": {"+2": {"nearest_atoms_Å": {"As": [2.54, 2.55, 2.59, 2.61], "In": [3.15, 3.18]}, "largest_move_of_a_host_atom_Å": 0.15, "the_cell's_moment_μB": 0, "highest_filled_orbital": {"eV": -0.24, "percent_on_the_guest": 14}, "lowest_empty_orbital": {"eV": 1.54, "percent_on_the_guest": 20}}}}, "DD-RSH-CAM": {"moments_and_shares": "Hirshfeld's and Voronoi's, in our DFT code", "by_charge": {"+2": {"no_atom_moved_in_this_functional": true, "nearest_atoms_Å": {"As": [2.54, 2.54, 2.58, 2.61], "In": [3.15]}, "largest_move_of_a_host_atom_Å": 0.15, "the_cell's_moment_μB": 0, "highest_filled_orbital": {"eV": -0.24, "percent_on_the_guest": 1}, "lowest_empty_orbital": {"eV": 1.57, "percent_on_the_guest": 21}}}}}, "structure": {"host": {"relaxed_in": "r²SCAN+rVV10", "relaxed_by": "our DFT code", "cell": {"a": 6.082}, "sites": [["In", "4a", 0, 0, 0], ["As", "4c", 0.25, 0.25, 0.25]], "starting_structure": "a measured one from the Crystallography Open Database"}, "defect_in_r²SCAN+rVV10": {"supercell_vectors_Å": [[9.123, 0.0, -9.123], [0.0, 9.123, -9.123], [9.123, 9.123, 0.0]], "the_16_nearest_atoms_from_the_guest_by_charge_Å": {"+2": [["As", -1.5, 1.43, 1.47], ["As", 1.48, 1.42, -1.5], ["As", 1.47, -1.54, 1.46], ["As", -1.49, -1.54, -1.49], ["In", 0.0, 3.15, -0.01], ["In", 0.0, -0.04, 3.18], ["In", 3.19, -0.04, -0.01], ["In", -3.19, -0.04, -0.02], ["In", -0.01, -0.05, -3.2], ["In", 0.0, -3.23, -0.01], ["As", 1.54, 4.54, 1.54], ["As", -1.56, 4.55, -1.56], ["As", 4.58, 1.51, 1.54], ["As", 1.54, 1.51, 4.58], ["As", -4.6, 1.51, -1.56], ["As", -1.55, 1.51, -4.6]]}}}, "notes": {"on all the methods": ["Charges from +4 to −2 were calculated, in a supercell of 54 atoms whose images lie 12.9 Å apart. There, at one mean-value k-point, away from Γ, VASP relaxed 61 defect structures with PBEsol, and then, with r²SCAN+rVV10, the best at each charge that the defect held. A relaxation stops, often at its first step in the second functional, once it is predicted to gain under 4 meV more in the first or 8 meV in the second (16 after its first step), and that gain is counted. One that runs out of steps may have up to 50 meV left. The size correction (after Kumagai and Oba) uses a static permittivity of 14.7, from our DFT code's perturbation theory with HSE06. Of the structures in PBEsol, 12 began from random places, at a charge of +2. Where PBEsol left other forms near the best there, the lowest few were relaxed in r²SCAN+rVV10 too. Last, seven in PBEsol began from the best structure of a nearby charge. That stage found no clearly lower state that is counted.", "At a charge of +2, it has 4 As at 2.54 to 2.61 Å.", "Only its likeliest places and some random ones were calculated, so a lower one may have been missed.", "A guest that takes a host atom's site, and leaves that atom between the others, can count as this defect too, but the search often misses such forms. The values aren't compared with those of the two as separate defects, which may cost less.", "With so narrow a gap in r²SCAN the bands are far from parabolic, so the band mass is rough, and so is a shallow level's depth.", "Only the nearest neighbours are listed, so longer bonds may be left out.", "Every value leaves out spin–orbit coupling, which in r²SCAN+rVV10 narrows the host's gap by 0.11 eV (80%).", "The host was relaxed with its symmetry kept. On a coarser k-mesh that both codes took, VASP's gap with the supercell's PAW files differs from our DFT code's in HSE06 by −0.006 eV (−1.5%), and in DD-RSH-CAM by −0.042 eV (−7.8%). The conduction-band bottom is set by our DFT code's gap, so depths below it from VASP's cells would change by as much against VASP's own.", "DD-RSH-CAM's share of exact exchange comes from the electronic permittivity in HSE06, since r²SCAN nearly closes the gap, and wasn't made self-consistent. Fitted to the screening in the random-phase approximation on r²SCAN's bands, its inverse range is 1.17 Å⁻¹.", "Spin–orbit coupling closes the host's gap in r²SCAN, or nearly does, and may invert its bands, so that gap's change may understate how far the edges move.", "The search can still miss a lower structure. In 91 settled defects of a random sample, twelve further random starting structures at each charge that they held lowered the least energy at some Fermi level by over 0.1 eV in 11, in r²SCAN's first supercell. The median of those falls was 0.4 eV (17% of the gap), and the largest 1.9 eV. Counting unstable charges too, 27 of 424 states fell by over 0.1 eV. This record's values include no such further random structures.", "To scale any error here, 0.1 eV is 23% of this crystal's gap in HSE06. The tests and other runs of ours that the methods' notes cite mostly used earlier builds of the programs."], "on r²SCAN+rVV10": ["Aligned by the mean electrostatic potential, HSE06's valence-band top lies 0.16 eV below r²SCAN+rVV10's, and its conduction-band bottom 0.14 eV above r²SCAN+rVV10's, whose gap is 0.13 eV with the supercell's settings. Unless it is said below, a deep level stays put while those edges move, so its depth changes by that edge's shift.", "With r²SCAN+rVV10, VASP also relaxed the states that are stable or nearly so in a larger supercell, of 128 atoms whose images lie 17.2 Å apart, and corrected them likewise. That changed their energies by +0.10 eV at +2. In that cell they and the perfect crystal were last relaxed with four k-points in place of one, which by itself changed their energies by up to 0.03 eV. The results include those changes, while the structures are the first cell's. Any other charge takes the change of the nearest one that was repeated. Counting from the valence-band top, the first cell alone gave (+2/+1) shallow, about 0.012 eV from the conduction-band bottom by a hydrogen-like model; (+1/0) shallow, under 0.01 eV from the conduction-band bottom by a hydrogen-like model. A still larger cell might move the formation energy by up to as much again, either way.", "The level (+2/+1) is shallow: no deeper state of its electron was found by a search that began in PBEsol, and a hydrogen-like model with a calculated band mass of 0.046 free-electron masses binds it by roughly 0.012 eV. The level (+1/0) is shallow: no deeper state of its electron was found by a search that began in PBEsol, and a hydrogen-like model with a calculated band mass of 0.046 free-electron masses binds it by under 0.01 eV.", "These numbers aren't settled, and are only for information. With the Fermi level at the valence-band top, the formation energy came out at 2.64 eV at a charge of +4.", "With the Fermi level at the valence-band top, the formation energy is 5.00 eV at a charge of −1 and 6.24 eV at −2. By these runs those charges are never stable, and in a larger cell the defect may not keep them.", "The chemical potentials rest on energies at 0 K in r²SCAN+rVV10, by our DFT code, of the elements, the host and any competing phases, each relaxed within its symmetry and searched for lower magnetic states in small cells. Those phases were picked from lists of known and predicted crystals by earlier calculations and learned potentials' estimates, so one may have been missed. Unmeasured cells that seem to be only the host with a little of the guest weren't counted."], "on HSE06": ["Our DFT code then relaxed the perfect cell and seven of the defect's structures in HSE06, on the same lattice but without dispersion forces. The perfect cell's atoms hardly moved. The valence-band top is the perfect cell's highest level, moved by HSE06's step from its k-point to the true top, and the gap of 0.4 eV is HSE06's by our DFT code.", "At each structure's end our DFT code searched for a lower electronic state, with the net spin free. The atoms were held in that search, so it can miss a state that is lower only once they have moved. For the states that count it found none more than 0.03 eV lower.", "With r²SCAN+rVV10, VASP also relaxed the states that are stable or nearly so in a larger supercell, of 128 atoms whose images lie 17.2 Å apart, and corrected them likewise. That changed their energies by +0.10 eV at +2. In that cell they and the perfect crystal were last relaxed with four k-points in place of one, which by itself changed their energies by up to 0.03 eV. HSE06 wasn't run in that cell, and its energies at those charges are given the same changes. Any other charge takes the change of the nearest one that was repeated.", "As the Fermi level rises through the gap, the defect's charge goes from +2 to +1, then 0. (+2/+1) is shallow: no deeper state of its electron was found, and a hydrogen-like model with a calculated band mass of 0.046 free-electron masses binds it by roughly 0.012 eV. (+1/0) is shallow: no deeper state of its electron was found, and a hydrogen-like model with a calculated band mass of 0.046 free-electron masses binds it by under 0.01 eV. No negative state was found to be stable in the gap.", "Counting from the valence-band top, the study from r²SCAN+rVV10's energies, in the same gap, has (+2/+1) shallow, about 0.012 eV from the conduction-band bottom by a hydrogen-like model; (+1/0) shallow, under 0.01 eV from the conduction-band bottom by a hydrogen-like model.", "At a charge of +4 it can rearrange, but the best such structure that was found misses being stable by 0.43 eV where it comes nearest: it has 4 As at 2.40 to 2.47 Å, and one In atom has moved 3.2 Å away from it.", "The defect's own relaxation in HSE06 gained 0.00 eV at +4, 0.00 eV at +3, 0.00 eV at +2, 0.01 eV at +1, 0.04 eV at 0, 0.03 eV at −1 and 0.03 eV at −2.", "A shallow level's depth isn't the hybrid's own, since the model takes the mass and permittivity that the study in r²SCAN used."], "on DD-RSH-CAM": ["Our DFT code then relaxed the perfect cell and seven of the defect's structures in DD-RSH-CAM, on the same lattice but without dispersion forces. The perfect cell's atoms hardly moved. The valence-band top is the perfect cell's highest level, moved by DD-RSH-CAM's step from its k-point to the true top, and the gap of 0.5 eV is DD-RSH-CAM's by our DFT code. DD-RSH-CAM's share of exact exchange falls from 100% at short range to 8% at long range, which is the inverse of the crystal's electronic permittivity, and is half way between at 0.4 Å.", "At each structure's end our DFT code searched for a lower electronic state, with the net spin free. The atoms were held in that search, so it can miss a state that is lower only once they have moved. For the states that count it found none more than 0.03 eV lower.", "With r²SCAN+rVV10, VASP also relaxed the states that are stable or nearly so in a larger supercell, of 128 atoms whose images lie 17.2 Å apart, and corrected them likewise. That changed their energies by +0.10 eV at +2. In that cell they and the perfect crystal were last relaxed with four k-points in place of one, which by itself changed their energies by up to 0.03 eV. DD-RSH-CAM wasn't run in that cell, and its energies at those charges are given the same changes. Any other charge takes the change of the nearest one that was repeated.", "As the Fermi level rises through the gap, the defect's charge goes from +2 to +1, then 0. (+2/+1) is shallow: no deeper state of its electron was found, and a hydrogen-like model with a calculated band mass of 0.046 free-electron masses binds it by roughly 0.012 eV. (+1/0) is shallow: no deeper state of its electron was found, and a hydrogen-like model with a calculated band mass of 0.046 free-electron masses binds it by under 0.01 eV. No negative state was found to be stable in the gap.", "Counting from the valence-band top, the study from r²SCAN+rVV10's energies, in HSE06's gap of 0.4 eV, has (+2/+1) shallow, about 0.012 eV from the conduction-band bottom by a hydrogen-like model; (+1/0) shallow, under 0.01 eV from the conduction-band bottom by a hydrogen-like model.", "At a charge of +4 it can rearrange, but the best such structure that was found misses being stable by 0.41 eV where it comes nearest: it has 4 As at 2.39 to 2.46 Å, and one In atom has moved 3.2 Å away from it.", "The defect's own relaxation in DD-RSH-CAM gained 0.01 eV at +4, 0.00 eV at +3, 0.00 eV at +2, 0.01 eV at +1, 0.01 eV at 0, 0.01 eV at −1 and 0.02 eV at −2.", "A shallow level's depth isn't the hybrid's own, since the model takes the mass and permittivity that the study in r²SCAN used."]}, "run_times": ["HSE06 single point, with a search for lower states, in our DFT code (54 atoms): 255 s on 8 vCPUs (AMD EPYC).", "HSE06 relaxation, with a search for lower states, in our DFT code (54 atoms): 146 s on 8 vCPUs (AMD EPYC).", "HSE06 band edges of the host in our DFT code (2 atoms): 5 s on 16 vCPUs (AMD EPYC).", "HSE06 relaxation, with a search for lower states, in our DFT code, 7 runs (55 atoms): 12 to 24 s each on one H200.", "DD-RSH-CAM single point, with a search for lower states, in our DFT code (54 atoms): 230 s on 8 vCPUs (AMD EPYC).", "DD-RSH-CAM relaxation, with a search for lower states, in our DFT code (54 atoms): 110 s on 8 vCPUs (AMD EPYC).", "DD-RSH-CAM band edges of the host in our DFT code (2 atoms): 8 s on 16 vCPUs (AMD EPYC).", "DD-RSH-CAM relaxation, with a search for lower states, in our DFT code, 7 runs (55 atoms): 21 to 39 s each on one H200.", "HSE06 single point of a reference in our DFT code (2 atoms): 7 s on 8 vCPUs (AMD EPYC).", "r²SCAN+rVV10 single point, with a search for lower states, in our DFT code, 2 runs (54 to 55 atoms): 43 to 44 s each on 8 vCPUs (AMD EPYC).", "r²SCAN+rVV10 single point of a reference in our DFT code (2 atoms): 3 s on 8 vCPUs (AMD EPYC)."]}